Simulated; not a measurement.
{"material": "amorphous Si₅₆Ca₄₄ oxynitride with 37% N", "family": "silicate glasses and oxynitrides", "design": {"base": "Si", "second": "Ca", "second_percent": 44, "third": null, "third_percent": 0, "fourth": null, "fourth_percent": 0, "nitrogen": 37}, "nominal_atomic_percent": {"Ca": 18.99, "N": 21.03, "O": 35.8, "Si": 24.17}, "method": "One cell of this glass, which learned potentials quenched from the melt and DFT then relaxed. One cell's values scatter about the glass's. Springs kept the hot anions from pairing. So fast a quench leaves more disorder than a real glass has, and the composition may really crystallise or unmix. VASP then calculated the cells in r²SCAN+rVV10 at one k-point, without spin. A cell counts as relaxed if no force is over 0.15 eV/Å. A learned potential proposes how the ions follow a strain or a field, and directions in which it slides are pinned. That can leave one cell's modulus a fifth too high. The moduli are Voigt's averages, an upper bound. Neighbours are counted within 1.32 times the cation's usual distance to its three nearest anions, and their means are over the cations. The mean bond length averages each kind of bond's median. The formation energy is from the elements' crystals and molecules, whose runs had their own cutoff and k-meshes, with no correction. The electrons' responses are plain r²SCAN's. The spectrum is of independent electrons on a finer mesh, with the empty bands raised by HSE06's shift. Tauc's line is fitted where α is 30,000 to 200,000 per cm, and no gap is given where it ends well below the cells' lowest transitions. The index is at 633 nm, from ε∞ in a finite field, with that spectrum's dispersion.", "check_against_measurements": {"summary": "Against measurements on dense films and bulk glasses of oxides and oxynitrides, this method's mean error, and its root-mean-square error in a change, were: density 1% low and 5% (45 cases); Young's modulus 18% low and 21% (29 cases); index 1% high and 3% (34 cases); dielectric constant κ 3% low and 37% (76 cases); Tauc gap 13% low and 23% (31 cases, and 1 with no value). Over amorphous materials of all sorts, they were 1% high and 2% for 50 bond lengths, and 1% high and 13% for 53 coordination numbers. No formation energy or thermal conductivity was compared.", "properties": {"density": {"bar": "met", "least_change_taken_as_resolved": "12%"}, "Young's modulus": {"bar": "missed, with an error in a change of 21% (23% among films), against a bar of 11% and 64% for predicting no change", "least_change_taken_as_resolved": "26%"}, "refractive index": {"bar": "missed, with an error in a change of 4.1% among films, against a bar of 3.5% and 19% for predicting no change", "least_change_taken_as_resolved": "7%"}, "dielectric constant κ": {"bar": "missed, with an error in a change of 37% (45% among films), against a bar of 15% and 90% for predicting no change", "least_change_taken_as_resolved": "57%"}, "Tauc gap": {"bar": "missed, with an error in a change of 23%, against a bar of 9% and 39% for predicting no change", "least_change_taken_as_resolved": "26%"}, "mean bond length": {"bar": "missed, with an error in a change of 2.7% among films, against a bar of 2% and 22% for predicting no change", "least_change_taken_as_resolved": "4%"}, "mean coordination number": {"bar": "missed, with an error in a change of 13% (15% among films), against a bar of 10% and 69% for predicting no change", "least_change_taken_as_resolved": "17%"}}}, "atoms_in_the_cell": {"Ca": 18, "N": 20, "O": 34, "Si": 23}, "density_g_per_cm3": 2.862, "youngs_modulus_gpa": 98.71, "mean_coordination": 4.976, "mean_bond_length_angstrom": 2.106, "formation_energy_ev_per_atom": -2.452, "bulk_modulus_gpa": 73.95, "shear_modulus_gpa": 38.633, "failures": [], "structure_from_the_learned_potential": {"cubic_cell_side_angstrom": 10.876, "positions_angstrom": {"Ca": [[9.12, 2.979, 2.915], [4.022, 3.098, 8.268], [10.031, 7.278, 8.146], [7.515, 9.697, 10.064], [3.999, 10.804, 9.753], [10.485, 0.679, 8.665], [1.595, 7.243, 2.734], [9.095, 5.163, 5.478], [1.788, 2.713, 10.759], [3.088, 3.733, 5.212], [8.152, 9.918, 3.91], [0.688, 9.806, 5.028], [5.24, 1.026, 4.831], [7.893, 2.768, 7.387], [4.884, 8.063, 4.215], [7.012, 6.237, 2.204], [5.227, 8.018, 8.781], [2.343, 6.375, 8.11]], "N": [[0.933, 2.924, 2.068], [1.021, 2.757, 6.885], [0.652, 9.053, 9.277], [5.159, 8.929, 0.21], [3.562, 6.842, 10.112], [2.544, 9.387, 0.745], [1.235, 10.736, 7.066], [4.218, 4.456, 1.16], [5.241, 5.687, 3.762], [6.67, 4.557, 6.079], [10.413, 3.113, 9.279], [2.479, 5.096, 3.398], [0.876, 1.435, 4.61], [3.931, 6.962, 1.784], [8.874, 9.669, 1.237], [0.071, 4.154, 4.393], [4.541, 10.175, 2.82], [7.109, 9.68, 6.081], [9.027, 4.227, 0.889], [6.223, 6.01, 0.067]], "O": [[7.671, 8.116, 8.353], [6.288, 2.613, 1.344], [5.903, 7.274, 6.424], [2.12, 0.58, 2.317], [10.342, 0.683, 2.611], [5.877, 10.303, 8.568], [2.058, 4.218, 8.915], [4.003, 1.982, 10.842], [5.694, 3.586, 9.854], [0.277, 8.307, 1.054], [1.101, 8.066, 6.857], [0.045, 5.27, 7.508], [5.894, 5.706, 8.385], [8.658, 7.289, 6.103], [2.458, 1.441, 8.772], [0.332, 5.553, 1.978], [6.613, 8.611, 2.688], [9.376, 2.66, 5.799], [6.341, 1.342, 6.775], [8.299, 0.323, 8.243], [5.168, 3.096, 4.279], [3.457, 1.719, 6.371], [10.088, 8.603, 3.476], [0.153, 0.071, 0.164], [8.608, 1.387, 0.806], [3.212, 9.036, 8.232], [2.298, 9.115, 3.614], [8.052, 4.492, 9.187], [10.192, 5.798, 10.242], [7.634, 4.483, 3.642], [4.006, 5.265, 6.757], [7.435, 1.108, 3.196], [6.432, 0.005, 0.968], [9.088, 6.946, 1.604]], "Si": [[5.016, 3.102, 0.466], [5.611, 5.628, 6.77], [9.745, 8.435, 1.909], [0.086, 2.725, 5.389], [5.671, 9.574, 1.705], [3.955, 5.404, 2.675], [1.637, 9.267, 7.86], [0.62, 3.882, 8.152], [9.717, 0.219, 1.188], [9.434, 4.211, 10.108], [6.178, 4.369, 4.421], [9.905, 5.643, 1.004], [3.693, 8.1, 0.43], [7.424, 8.117, 6.722], [0.943, 9.399, 10.869], [4.536, 5.96, 0.343], [2.064, 1.331, 7.152], [6.568, 5.008, 9.686], [2.917, 10.061, 2.42], [7.145, 1.28, 1.633], [6.906, 10.823, 7.389], [0.934, 1.496, 2.952], [1.01, 4.334, 2.991]]}}, "structure_relaxed_by_dft": {"cubic_cell_side_angstrom": 10.833, "positions_angstrom": {"Ca": [[9.107, 2.968, 2.89], [4.005, 3.081, 8.262], [9.976, 7.263, 8.084], [7.495, 9.616, 10.018], [3.989, 10.764, 9.708], [10.466, 0.654, 8.65], [1.573, 7.239, 2.786], [9.05, 5.142, 5.466], [1.779, 2.665, 10.728], [3.057, 3.639, 5.171], [8.091, 9.792, 3.915], [0.654, 9.844, 4.966], [5.266, 0.98, 4.84], [7.887, 2.753, 7.394], [4.881, 7.997, 4.126], [7.024, 6.12, 2.163], [5.182, 7.978, 8.74], [2.309, 6.329, 8.058]], "N": [[0.862, 2.942, 2.042], [1.042, 2.76, 6.869], [0.607, 9.066, 9.237], [5.131, 8.897, 0.185], [3.514, 6.818, 10.078], [2.541, 9.393, 0.727], [1.217, 10.689, 7.009], [4.202, 4.435, 1.148], [5.243, 5.641, 3.728], [6.636, 4.518, 6.055], [10.351, 3.086, 9.252], [2.468, 5.066, 3.387], [0.98, 1.505, 4.592], [3.901, 6.944, 1.791], [8.858, 9.656, 1.239], [0.05, 4.157, 4.384], [4.549, 10.128, 2.788], [7.039, 9.646, 6.065], [8.953, 4.264, 0.873], [6.185, 6.024, 0.044]], "O": [[7.613, 8.037, 8.301], [6.259, 2.589, 1.383], [5.843, 7.231, 6.367], [2.193, 0.677, 2.265], [10.366, 0.633, 2.668], [5.856, 10.248, 8.549], [2.039, 4.201, 8.922], [4.005, 1.978, 10.766], [5.717, 3.569, 9.833], [0.298, 8.274, 1.044], [1.075, 8.015, 6.844], [0.019, 5.235, 7.486], [5.811, 5.665, 8.341], [8.597, 7.284, 6.019], [2.4, 1.416, 8.759], [0.306, 5.573, 1.999], [6.601, 8.543, 2.639], [9.358, 2.615, 5.798], [6.328, 1.358, 6.786], [8.279, 0.294, 8.23], [5.135, 3.05, 4.249], [3.476, 1.676, 6.387], [10.065, 8.528, 3.461], [0.19, 0.115, 0.202], [8.616, 1.433, 0.905], [3.173, 9.007, 8.23], [2.258, 9.158, 3.571], [8.033, 4.534, 9.113], [10.189, 5.794, 10.182], [7.615, 4.421, 3.633], [3.954, 5.206, 6.698], [7.391, 1.046, 3.237], [6.442, 0.005, 0.942], [9.029, 6.95, 1.552]], "Si": [[5.015, 3.088, 0.472], [5.555, 5.583, 6.721], [9.719, 8.406, 1.889], [0.106, 2.739, 5.382], [5.665, 9.529, 1.667], [3.94, 5.372, 2.665], [1.605, 9.234, 7.825], [0.611, 3.856, 8.14], [9.712, 0.237, 1.23], [9.392, 4.214, 10.059], [6.151, 4.318, 4.405], [9.87, 5.652, 0.983], [3.661, 8.075, 0.429], [7.354, 8.076, 6.671], [0.947, 9.388, 10.824], [4.505, 5.94, 0.332], [2.054, 1.316, 7.125], [6.545, 5.015, 9.634], [2.927, 10.075, 2.384], [7.124, 1.262, 1.672], [6.878, 10.78, 7.375], [0.973, 1.525, 2.934], [0.984, 4.34, 2.984]]}}, "run_times": ["melt and quench on the learned potential PET-MAD-S 1.6 (with VASP's single points, to correct its pressure), 6 runs (95 to 104 atoms): 7,052 to 11,374 s each on 4 vCPUs (AMD EPYC).", "r²SCAN+rVV10 relaxation in VASP, 6 runs (95 to 104 atoms): 307 to 2,074 s each on 16 vCPUs (AMD EPYC, Intel Xeon).", "r²SCAN response to a field in VASP, 4 runs (95 to 104 atoms): 1,967 to 3,442 s each on 16 vCPUs (AMD EPYC).", "r²SCAN+rVV10 force constants in VASP, 4 runs (95 to 104 atoms): 496 to 1,093 s each on 16 vCPUs (AMD EPYC).", "r²SCAN+rVV10 elastic constants in VASP, 6 runs (95 to 104 atoms): 842 to 1,294 s each on 16 vCPUs (AMD EPYC, Intel Xeon).", "HSE06 levels in VASP, 4 runs (95 to 104 atoms): 167 to 222 s each on 16 vCPUs (AMD EPYC, Intel Xeon).", "r²SCAN optical spectrum in VASP, 4 runs (95 to 104 atoms): 691 to 1,163 s each on 16 vCPUs (AMD EPYC, Intel Xeon)."]}